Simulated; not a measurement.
{"formula": "SrZn2Sn2", "space_group": "P4/nmm", "property": "optical response and colour of a metal", "method": {"name": "r²SCAN", "program": "dft", "known_error": "In our tests on 21 metals, its reflectance near 633 nm missed the measured one by 4 percentage points in the median, but by 19 to 28 in copper, TiN and AuAl₂, and in an earlier test by 38 in VN."}, "notes": ["The spectrum is that of independent particles, without local fields or spin–orbit coupling. The free electrons' damping isn't calculated, but taken as 0.1 eV. The transitions between bands are smeared by 0.1 eV, and their lifetimes, which would smooth peaks and dips, are left out.", "A reflectance is a flat surface's at normal incidence, and the colour is that of its mirror reflection in daylight. They and ε are means over polarisations. The film is free-standing and has that mean ε, and the sunlight is AM1.5G. The sphere is far smaller than the wavelength, and a value for a range is a mean over photon energy.", "The lowest plasmon is taken as the first energy at which ε₁ rises through zero with an ε₂ under 2, or under 5 if that zero is sharp. The strongest peak of energy loss can lie far higher. Over 8 eV ε₁ often grazes zero, so the plasmon can be many eV wide, and another zero could have counted. Its energy hasn't been tested against measurement."], "structure": {"origin_choice": 2, "cell": {"a": 4.645, "c": 11.29}, "sites": [["Sr", "2c", 0.25, 0.25, 0.2433], ["Zn", "2a", 0.75, 0.25, 0], ["Zn", "2c", 0.25, 0.25, 0.637], ["Sn", "2b", 0.75, 0.25, 0.5], ["Sn", "2c", 0.25, 0.25, 0.8687]], "relaxed_in": "r²SCAN", "starting_structure": "a calculated one from the Alexandria database"}, "values": {"unscreened_plasma_energy_of_free_electrons_eV": 4.87, "least_unscreened_plasma_energy_over_polarisations_eV": 1.57, "polarisation_of_plasmon_and_onset": "across c", "lowest_plasmon_eV": 12.19, "interband_onset_eV": null, "reflectance_percent": {"450 nm": 58, "550 nm": 57, "633 nm": 52, "650 nm": 51}, "permittivity_at_633_nm": {"ε1": 11, "ε2": 25}, "interband_ε2": {"0.5 eV": 39, "0.75 eV": 16, "1 eV": 9.5, "1.25 eV": 7.5, "1.5 eV": 12, "2 eV": 26, "3 eV": 21, "5 eV": 4.7}, "colour_CIELAB": {"L*": 80, "a*": -1, "b*": -1, "C*": 2}, "sunlight_absorbed_by_an_opaque_piece_percent": 42, "daylight_through_a_10_nm_film_percent": 16, "width_of_hyperbolic_range_eV": 0.36, "absorption_of_a_small_sphere_in_water_um2_per_um3": {"400 to 700 nm": 10, "700 to 1350 nm": 6.0}, "mean_interband_ε2_from_800_to_2500_nm": 14}, "ground_state": {"method": "r²SCAN", "program": "dft", "energy_above_hull_meV_per_atom": 0, "magnetic_order": "none"}, "notes_on_the_results": {"notes": ["The free electrons' plasma energy is 4.87 eV (5.9 across c and 1.6 along c). The plasmon is given for light polarised across c, where the crystal conducts best. That polarisation's ε₁ first rises through zero at 1.45 eV, but with an ε₂ of 12 that is too damped to count as a plasmon. The lowest zero that is sharp, or has little loss, is the plasmon at 12.19 eV.", "Up to 8 eV, the mean ε₂ of the transitions between bands has a local peak of 29 at 2.1 eV. For light polarised across c, the ε₂ of the transitions between bands is already over 1 at 0.3 eV, the lowest energy that is looked at, so no onset is given. A clear window, in which it stays under 1 just above the plasmon, is looked for only where the plasmon lies under 5 eV.", "At 633 nm, depending on the polarisation, it reflects 49% across c and 57% along c, a contrast of 8 points.", "Between 0.5 and 5 eV, a small sphere of it in water absorbs with its most prominent peak at 1.35 eV, where its cross-section for each volume is 9.4 μm² per μm³ and ε is −3.9 + 11i for the polarisation that absorbs most. By 5 eV that cross-section has risen further, to 94. The sphere's plasmon needs ε₁ near −3.5 and a small ε₂.", "From 0.87 eV to 1.23 eV the crystal is hyperbolic: ε₁ is negative for one polarisation and positive for another, and in both larger in size than ε₂. The loss matters least at 1.00 eV, where ε is −27 + 14i across c and 15 + 7.6i along c. Its lower end is set by the positive ε₁, and just beyond it ε is 12 + 12i along c. Its upper end is set by the negative ε₁, and just beyond it ε is −9.8 + 10i across c."]}, "run_times": {"this_property": ["r²SCAN single point with independent-particle optics (10 atoms, 256 k-points, 128-point k-mesh for the optics, 142 bands, k·p interpolation between the k-points): 1.9 min on 4 vCPUs (AMD EPYC)."]}}